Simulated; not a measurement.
{"formula": "MgRuF6", "space_group": "R-3", "property": "lattice thermal conductivity", "of": {"temperature_K": 300}, "method": {"name": "the phonons' Boltzmann equation with three-phonon, four-phonon and isotope scattering but none by spins, and wave-like tunnelling between branches, on forces from r²SCAN", "program": "The DFT code, phono3py 4.13 and FourPhonon 1.3, with our own scripts for the force constants", "known_error": "Our test against measurement left out runs that failed such a check."}, "notes": ["The crystal is taken as perfectly ordered, and any mixing of its elements on one kind of site, as in a solid solution, would usually lower the conductivity, and greatly if their masses differ widely.", "Wavevectors q are in the reciprocal axes of the conventional cell.", "The remaining notes are on the crystal's structure and ground state.", "r²SCAN can choose the wrong magnetic order, or give one to a crystal that really has none."], "caution": "Some of these results are doubtful; see the notes after them.", "structure": {"cell": {"a": 5.036, "c": 13.68}, "sites": [["Mg", "3a", 0, 0, 0], ["Ru", "3b", 0, 0, 0.5], ["F", "18f", 0.0075, 0.378, 0.2493]], "relaxed_in": "r²SCAN", "starting_structure": "a calculated one, made by putting other elements into a structure from the Materials Project or the Crystallography Open Database and relaxing it with the learned potential PET-OMat"}, "values": {"conductivity_W_per_m_K": null}, "ground_state": {"method": "r²SCAN", "program": "dft", "energy_above_hull_meV_per_atom": 0, "magnetic_order": "antiferromagnetic", "kind_of_order_is_decided_in_this_method": false}, "notes_on_the_results": {"notes": ["The conductivity isn't settled, since the fitted force constants miss the cubic forces by 34.8%, where the limit is 25%. That is a failure of the fit, which in a magnet or a metal can come of the electrons changing their state as the atoms move.", "The solution itself came to 5.72 W/(m K), as a mean over directions. That and the figures below may be far off, and count as no values. The force constants were fitted to the forces in 84 randomly displaced supercells, with Born charges found by perturbation theory with PBEsol+U, on the crystal as relaxed in that, with a U of 3.5 eV on Ru.", "By direction, the solution came to 4.90 W/(m K) in the plane of a and b, and 7.34 along c.", "The forces are those of the antiferromagnetic state that was calculated, at 0 K. Its spins then have less symmetry than the crystal, so the fit averages the force constants over their domains, and misses the harmonic forces by 3.6%. Heat that the spins carry is left out, and so is their scattering of phonons. That scattering would lower the lattice's part, above all where the spins are disordered. In our test at 300 K, MnF₂, MnO and MnTe, and NiO and Fe₂O₃ with a U, came out at 0.7 to 1.4 times their measured conductivities, but Cr₂O₃ at 3.4 times.", "The heat capacity is 2.71 MJ/(m³ K). In displacements as large as classical thermal motion's, the cubic forces are 18% of the harmonic ones. The strongest bonds set that figure, which says little of a loosely held atom. Over all the modes, most of which carry little heat, the phonons' widths are on average 2.8% of their frequencies. Four-phonon collisions make 9% of the scattering of those that carry the heat.", "Half of the heat is carried by phonons below 69 cm⁻¹, and nine tenths below 228, in a spectrum that reaches 686. Half is carried by free paths of over 16 nm, in modes that hold 2.4% of the heat capacity. Half is carried by phonons that are faster than 3.0 km/s, and half by those that live longer than 5.2 ps. These medians follow whichever modes still carry the heat, so more scattering can raise them.", "By frequency, in steps of 50 cm⁻¹ from zero, the shares of the heat are 32, 44, 8, 3, 4, 4 and 0%, with 5% above 350. By branch, counted from the lowest at each wavevector, the first 6 carry 31, 33, 18, 1, 1 and 3%, and the other 18 together 14%.", "These are the 8 modes with the largest shares of the heat on this mesh of 1,089 wavevectors, each with its number of equivalent wavevectors, its frequency, speed and lifetime, and their joint share: branch 2 at q = (1/11, 0, 0), ×6, 21 cm⁻¹, 4.2 km/s, 40 ps, 5.0%; branch 2 at q = (0, 1/11, 1/3), ×6, 30 cm⁻¹, 3.3 km/s, 36 ps, 2.8%; branch 1 at q = (1/11, 0, 0), ×6, 18 cm⁻¹, 3.8 km/s, 21 ps, 2.1%; branch 3 at q = (1/11, 0, 0), ×6, 29 cm⁻¹, 4.9 km/s, 12 ps, 2.0%; branch 3 at q = (0, 0, 1/3), ×2, 37 cm⁻¹, 4.5 km/s, 24 ps, 1.6%; branch 2 at q = (1/11, 1/11, 1/3), ×6, 42 cm⁻¹, 3.9 km/s, 19 ps, 1.6%; branch 3 at q = (1/11, 0, 1/3), ×6, 47 cm⁻¹, 4.6 km/s, 9.5 ps, 1.4%; branch 2 at q = (2/11, 0, 0), ×6, 41 cm⁻¹, 4.0 km/s, 14 ps, 1.2%. The modes nearest Γ also stand for the longer waves that the mesh misses, so their shares, and those of the lowest frequencies, depend on the mesh.", "It would be 10% higher without four-phonon scattering, the same with one isotope of each element, and 1% lower by relaxation times, which treat every collision as resisting the flow. Tunnelling between modes gives 7% of it, or 0.39 W/(m K), which is left out of the shares of the heat above. Our own correction for the longest sound waves, which phono3py's mesh samples poorly, gives 8% of the conductivity. In grains of 100 nm, whose walls scatter every phonon, it is 4.63 W/(m K), or 81% as much. That includes 0.39 W/(m K) of tunnelling, which was calculated again with the walls' scattering added to the modes' widths. Of the heat in those grains, tunnelling aside, half is carried below 78 cm⁻¹ and nine tenths below 264, and the lowest three branches carry 77%. With tunnelling, the conductivity within such a grain is 4.06 W/(m K) along a, 4.06 along b and 5.76 along c. Tunnelling isn't calculated again for the mean values without four-phonon scattering and with one isotope of each element, but is held at 0.39 W/(m K).", "By the fitted force constants, the lowest optical mode at Γ is 122 cm⁻¹, with 100% of its kinetic energy on F; and the lowest mode of the waves that double the cell, at q = (0, 1/2, 1), is 73 cm⁻¹, with 48% of its kinetic energy on Ru, 41% on F and 11% on Mg. A mode can be low because its atoms are heavy, so these shares needn't show which atom is held most loosely.", "A separate calculation of its harmonic spectrum, by frozen waves, found no imaginary mode at its own wavevectors.", "The remaining notes are on the crystal's structure and ground state.", "The magnetic order is undecided, since the lowest states are too close to rank with confidence.", "A distortion to a lower symmetry strains the crystal by up to 1.0% and shifts atoms by up to 0.03 Å, which is averaged out in the structure that is given.", "Without a U, the gap in r²SCAN of a compound with moments on an open d shell can be several times too narrow.", "The ground state leaves out spin–orbit coupling, which is strong on Ru, and can change or remove the moments, and with them the order and any gap."]}, "run_times": {"this_property": ["Drawing of randomly displaced supercells: 2 s on 4 vCPUs (AMD EPYC).", "r²SCAN single point, 88 runs (spin-polarised): from 25 s (48 atoms, 2×2×2 k-mesh) to 2.5 min (80 atoms, 18 k-points) on 16 vCPUs (AMD EPYC), summing to 96 min.", "PBEsol+U single point, 4 runs (16 atoms, spin-polarised): from 8 s (24 k-points, light settings) to 16 s (60 k-points) on 4 vCPUs (AMD EPYC), summing to 45 s.", "PBEsol+U single point (16 atoms, 210 k-points, spin-polarised): 19 s on 16 vCPUs (AMD EPYC).", "PBEsol+U search for the lowest filling of the orbitals, 2 runs (16 atoms, 18 k-points, spin-polarised, light settings): 7 to 40 s each on 4 vCPUs (AMD EPYC).", "PBEsol+U relaxation (16 atoms, 60 k-points, spin-polarised, 8 steps): 16 s on 16 vCPUs (AMD EPYC).", "PBEsol+U single point with band energies, 2 runs (16 atoms, 210 k-points, spin-polarised): 17 s (bands at 29 k-points) and 25 s (bands at 133 k-points) on 16 vCPUs (AMD EPYC).", "PBEsol+U DFPT permittivity and Born charges with their ground state (16 atoms, 80 k-points, further k-points of its own for the field's response, spin-polarised): 86 s on 16 vCPUs (AMD EPYC).", "phono3py and FourPhonon, phonon Boltzmann transport with three-phonon scattering and randomly sampled four-phonon processes, after a fit of force constants to given forces (8 atoms, 1,089 three-phonon q-points): 5.3 min on 16 vCPUs (AMD EPYC).", "Together these used 28 vCPU-hours."]}}